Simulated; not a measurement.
{"formula": "MgZnTe2", "space_group": "I-42d", "property": "point defect", "of": {"defect": "F on Te's site"}, "method": {"name": "HSE06 supercell at one k-point, with the atoms held where r²SCAN+rVV10 left them after a search in PBEsol, and corrected for its size", "program": "VASP 6.6.1, with our DFT code for the band gap and the permittivities, and pydefect 0.10.1 for the correction", "known_error": "Twenty donors' levels were 0.13 eV from measured ones on average, but the eight deeper than 0.1 eV were 0.3 off and the worst 1.2."}, "notes": ["Charges from +1 to −3 were calculated, in a supercell of 48 atoms whose images lie 11.7 Å apart. There, at one mean-value k-point, away from Γ, VASP relaxed 20 defect structures with PBEsol, and then, with r²SCAN+rVV10, the best at each charge that the defect held. A relaxation stops, often at its first step in the second functional, once it is predicted to gain under 4 meV more in the first or 8 meV in the second, and that gain is counted. One that runs out of steps may have up to 50 meV left. The size correction (after Kumagai and Oba) uses a static permittivity of 8.6 to 8.7 by axis.", "Only the nearest neighbours are listed, so longer bonds may be left out.", "The remaining notes are on the crystal's structure and ground state.", "The gap in r²SCAN+rVV10 is typically 20 to 30% too narrow, by our tests.", "With spin–orbit coupling a gap in r²SCAN+rVV10 is usually too narrow, so it needn't be nearer the real one than the gap without."], "caution": "Some of these results are doubtful; see the notes after them.", "structure": {"cell": {"a": 6.289, "c": 12.42}, "sites": [["Mg", "4a", 0, 0, 0], ["Zn", "4b", 0, 0, 0.5], ["Te", "8d", 0.2686, 0.25, 0.125]], "relaxed_in": "r²SCAN+rVV10", "starting_structure": "a calculated one from the Alexandria database"}, "values": {"host_band_gap_eV": 2.79, "stable_charges": [1, -1], "transition_levels": [{"charges": "+1/-1", "above_valence_band_eV": 1.81, "below_conduction_band_eV": 0.98}]}, "ground_state": {"method": "r²SCAN+rVV10", "program": "our DFT code", "energy_above_hull_meV_per_atom": 16, "magnetic_order": "none"}, "notes_on_the_results": {"notes": ["VASP then ran HSE06 on six of the defect's structures and on the perfect cell, with the atoms held. Those are the states that were stable in r²SCAN or might become so, and the hybrid hasn't tested any other charge. The valence-band top is the perfect cell's highest level, moved by r²SCAN's step from its k-point to the true top, and the gap of 2.8 eV is HSE06's by our DFT code. These values leave out spin–orbit coupling, which narrows the ground state's gap by 0.26 eV.", "As the Fermi level rises through the gap, the defect's charge goes from +1 to −1. (+1/−1) lies 1.81 eV above the valence-band top and 0.98 eV below the conduction-band bottom. It takes more than one electron at once (negative U), and there the charge 0 lies 0.49 eV higher.", "Counting from the valence-band top, the study from r²SCAN+rVV10's energies, in the same gap, has (+1/−1) at 1.66 eV.", "At a charge of +1, it has 2 Mg at 1.91 Å, where Te had 2 Zn at 2.65 Å and 2 Mg at 2.78 Å (of which 2 Zn are now 3.96 to 4.02 Å away), and lies 1.1 Å off the site. At a charge of −1, it has 2 Mg at 1.89 Å, where Te had 2 Zn at 2.65 Å and 2 Mg at 2.78 Å (of which 2 Zn are now 3.28 to 3.45 Å away), and lies 1.4 Å off the site, and one Zn atom has moved 1.4 Å off its site.", "HSE06 often makes so wide a gap too narrow, by a few tenths of an eV or, in the widest, by over 2 eV, so levels may lie further from one edge or both than is given, and one just inside the true gap may be missed."]}, "run_times": {"this_property": ["Our DFT code, r²SCAN single point, 2 runs (8 atoms): 8 s (36 k-points) and 10 s (147 k-points) on 4 vCPUs (AMD EPYC).", "Our DFT code, r²SCAN single point with band energies, 3 runs (8 atoms): from 8 s (36 k-points, bands at 3 k-points) to 14 s (36 k-points, bands at 39 k-points) on 4 vCPUs (AMD EPYC), summing to 34 s.", "Our DFT code, HSE06 single point with band energies (8 atoms, 75 k-points, bands at 3 k-points): 77 s on 16 vCPUs (AMD EPYC).", "Our DFT code, r²SCAN DFPT Γ-point phonons, permittivity and Born charges with their ground state (8 atoms, 75 k-points, further k-points of its own for the field's response): 46 s on 16 vCPUs (AMD EPYC).", "pydefect, finite-size charge corrections, 31 runs: 2 to 3 s each on 4 vCPUs, summing to 64 s.", "Its runs, timed or not, include those on the perfect crystal, and the semilocal search for the defect's structures."]}}